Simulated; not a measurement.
{"formula": "RuRh2IrGa4", "space_group": "R-3m", "property": "Mössbauer parameters", "of": {"nucleus": "99Ru"}, "method": {"name": "r²SCAN", "program": "dft", "known_error": "In our tests its isomer shifts missed 11 measured ones by 0.06 mm/s on average, of a range of 1.9."}, "notes": ["The parameters are for atoms at rest. Velocities are for the γ ray of 89.4 keV. The coupling is eQVzz, for the excited level's tabulated quadrupole moment Q of +231 mb (Stone, IAEA, INDC(NDS)-0833, 2021).", "The isomer shift is against Ru metal, from the density at the nucleus by a straight line that is fitted to the measured shifts of 11 sites. Four of those are complex ions, which we calculated in salts of our own choice. We haven't compared this nucleus's calculated couplings with measured ones.", "Spin–orbit coupling is left out, which can move the gradients at and beside Ir. In our tests it moved some heavy elements' by next to nothing, and Bi's in Bi₂Se₃ by over half."], "values": {"sites": {"Ru": {"isomer_shift_mm_per_s": -0.65, "quadrupole_coupling_mm_per_s": -0.1, "Vzz_1e21_V_per_m2": -1.27, "asymmetry": 0, "Vzz_axis": "along c (towards a neighbouring Ga)"}}}, "structure": {"cell": {"a": 4.246, "c": 20.821}, "sites": [["Ru", "3a", 0, 0, 0], ["Rh", "6c", 0, 0, 0.2489], ["Ir", "3b", 0, 0, 0.5], ["Ga", "6c", 0, 0, 0.1237], ["Ga", "6c", 0, 0, 0.3738]], "relaxed_in": "r²SCAN", "starting_structure": "a calculated one from the Alexandria database"}, "ground_state": {"method": "r²SCAN", "program": "dft", "energy_above_hull_meV_per_atom": 3, "magnetic_order": "none"}, "notes_on_the_results": {"notes": ["By Löwdin's projections, Ru's d orbitals hold 7.61 electrons, and dxy + dx²−y² − (dxz + dyz)/2 − dz² is −0.02, with z along the axis of Vzz. These counts move charge from anions to cations, so they compare only between sites with like neighbours, and to about 0.03 electron. A positive imbalance makes Vzz more positive, but uneven p orbitals, which aren't counted, often outweigh it."]}, "run_times": {"this_property": ["r²SCAN single point with electric field gradients (8 atoms, 4,000 k-points): 19 s on 16 vCPUs (AMD EPYC).", "r²SCAN single point with electric field gradients (8 atoms, 1,728 k-points): 26 s on 4 vCPUs (AMD EPYC).", "r²SCAN single point (8 atoms, 864 k-points): 24 s on 4 vCPUs (AMD EPYC).", "Together these used 8.4 vCPU-minutes."]}}